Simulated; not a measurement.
{"step": "Al(CH3)Cl* → Al(CH3)* + Cl*", "face": "Al₃Ti(110)", "about": "Part of a network of reactions for the thermal atomic layer deposition of Al3Ti on itself. The slab was cut from the crystal at rev-vdW-DF2's lattice (a = 3.833, c = 8.610 Å), and is 8.1 Å thick, with its lowest 57% of atoms held and Al outermost. In rev-vdW-DF2 it had the lowest surface energy of 23 endings of 9 low-index faces that aren't polar, each in its smallest cell, at chemical potentials midway between those of the film's equilibria with its two neighbouring solids. In rev-vdW-DF2's tests of this slab with Cl, CO and an adatom, a finer k-mesh than the energies' moved an energy of adsorption by up to 0.03 eV (1.9%), a wider cell (where the site was the same) by 0.007 eV (0.5%), and more held layers by 0.07 eV (4.5%), where the percentages are of those energies' mean size.", "method": "Plane-wave PAW DFT in our DFT code. rev-vdW-DF2 made the structures and vibrations, from starts that learned potentials proposed, and r²SCAN+rVV10, optB88-vdW and RPBE are single points on those structures. optB88-vdW is close kin to rev-vdW-DF2, so their agreement shows little, and RPBE has no dispersion, so it binds large fragments too weakly. A star marks what is adsorbed. Each fragment is alone in its cell on a clean face, where a film that grows is crowded and rough. Energies are electronic, with no zero-point energy unless they say so. The slab is Al66Ti18, with its lowest 48 atoms held, in a cell of 1.40 nm² by 25 Å, with a dipole correction. Its k-mesh is 2×2 shifted for structures and 3×3 shifted for energies, which are extrapolated from a Gaussian smearing of 0.2 eV. Each energy had a search for lower electronic states. rev-vdW-DF2's also tested for a magnet, and the other methods have spin only where it found one. Wavenumbers are with the slab held still, so by the reduced mass the stretch of a bond to one of its atoms is too low, by up to about half where that atom is much the lighter. Reactants and products are each at their lowest found, and apart, from runs that aren't among those timed here. Atoms count as bonded within 1.22 times the sum of their covalent radii plus 0.1 Å, and hollows of different stacking aren't told apart.", "search": "The learned potential PET-MAD began 18 scans and 40 guesses with the bonds half made, and refined the lowest, which it also tried at 24 other places. Another learned potential climbed from 32 copies of the lowest tops. DFT tried 2 of the lowest paths, and a lower one may exist. Moves between sites and conformers are taken to be faster than the step. One calculator jumped between all these structures, which is the likely cause of any warning on its trajectory's energy.", "known_errors": ["Against 15 barriers of small molecules on Ru, Rh, Ir and NiAl, derived from measurements (three are those of functionals that match molecular beams, one of them RPBE), the mean absolute error was 0.41 eV (46% of the mean size) in rev-vdW-DF2, 0.50 (55%) in r²SCAN+rVV10, 0.35 (39%) in optB88-vdW and 0.16 (18%) in RPBE. On average rev-vdW-DF2 put the 7 from the gas 0.56 eV (77%) too low, the 5 splittings on the surface 0.29 eV (31%) too low and the 3 recombinations 0.28 eV (22%) too high. In rev-vdW-DF2, 29 differences between them of over 0.2 eV (0.87 on average) were 58% off, and 86% had the right sign. So rev-vdW-DF2 missed our pass mark (0.2 eV and 25%, with differences under 50% off and 85% right in sign). RPBE met it. Trends between faces are barely tested. No measured case had a halogen, a precursor or a large ligand, or was on Mo or a silicide.", "In all 26 whole reactions that were checked against tabulated enthalpies (of metal halides, carbonyls and RuO₄), all four methods put the way from the gaseous precursor to the film too far uphill, by a mean 1.6 to 1.9 eV a molecule (47% to 57% of the mean size). Their spread doesn't show this error, and how it's shared among the steps is unknown.", "A random 162 steps were searched again on PET-MAD alone, about three times as hard and from another seed. In rev-vdW-DF2 its top was over 0.1 eV lower (about 14% of a typical barrier) in 24, and that much higher in 11. Only 10 of the lower ones were converged saddles that lead to the products, and those were at most 0.5 eV lower.", "As a test of the program alone, VASP made r²SCAN+rVV10 single points on the same structures for 1099 steps of smaller fragments without spin. Its barriers differed from our DFT code's by a mean 0.004 eV (0.6% of their mean size), and by at most 0.03."], "outcome": "The top is a saddle that was converged on DFT's forces, with a negative curvature along its mode. DFT relaxations from its two sides gave the structures before and after it. Those could stop at 0.05 eV/Å, so either may be a shelf and no true minimum.", "top_above_the_reactants_eV": {"rev-vdW-DF2": 0.22, "r²SCAN+rVV10": 0.25, "optB88-vdW": 0.23, "RPBE": 0.21, "range": "0.04 eV, 18% of their mean size (0.03 eV without RPBE)"}, "reaction_energy_eV": {"rev-vdW-DF2": 0.25, "r²SCAN+rVV10": 0.26, "optB88-vdW": 0.27, "RPBE": 0.19, "range": "0.08 eV, 33% of their mean size (0.02 eV without RPBE)", "signs": "agree"}, "rates": {"about": "By transition-state theory, at kT/h over the highest in free energy of the top and the two sides, with no tunnelling, diffusion or count of equivalent paths. Where two fragments meet, a constant is per site, and is to be multiplied by both coverages. The adsorbate's atoms vibrate harmonically on a rigid slab, with imaginary modes and those under 50 cm⁻¹ raised to that, which understates the entropy of what is loosely bound.", "°C": [200, 300, 400], "forward": {"rev-vdW-DF2_zero_point_change_to_the_top_eV": -0.01, "rev-vdW-DF2_prefactor_over_the_top_at_300_°C_per_s": "4.8e+12", "log10_rate_constant_per_s": {"rev-vdW-DF2": [10.4, 10.8, 11.1], "r²SCAN+rVV10": [10.1, 10.5, 10.9], "optB88-vdW": [10.3, 10.8, 11.1], "RPBE": [10.6, 10.9, 11.2], "range": [0.5, 0.4, 0.3], "range_without_RPBE": [0.3, 0.3, 0.2]}}, "backward": {"rev-vdW-DF2_zero_point_change_to_the_top_eV": 0.0, "rev-vdW-DF2_prefactor_over_the_top_at_300_°C_per_s": "1.5e+12", "log10_rate_constant_per_s": {"rev-vdW-DF2": [12.5, 12.4, 12.4], "r²SCAN+rVV10": [12.2, 12.2, 12.2], "optB88-vdW": [12.6, 12.5, 12.5], "RPBE": [12.0, 12.1, 12.1], "range": [0.6, 0.4, 0.4], "range_without_RPBE": [0.4, 0.3, 0.3]}}}, "in_rev-vdW-DF2": {"apart": {"Al(CH3)Cl*": "Al to 4 Al and 1 Ti; Cl to 1 Al", "Al(CH3)*": "Al to 4 Al and 1 Ti", "Cl*": "Cl to 2 Al"}, "along_the_path": {"before": {"eV_against_the_top_on_the_structures_mesh": -0.22, "parting_Al1–Cl6_Å": 2.41, "bonded": "Al to 4 Al and 1 Ti; Cl to 1 Al"}, "top": {"eV_against_the_top_on_the_structures_mesh": 0.0, "parting_Al1–Cl6_Å": 3.3, "bonded": "Al to 4 Al and 1 Ti; Cl to 2 Al"}, "after": {"eV_against_the_top_on_the_structures_mesh": -0.03, "parting_Al1–Cl6_Å": 3.61, "bonded": "Al to 4 Al and 1 Ti; Cl to 2 Al"}}, "at_the_top": {"bonds_to_the_slab_Å": {"Al1–Ti(s)": [2.58], "Al1–Al(s)": [2.85, 2.87, 2.96, 2.97], "Cl6–Al(s)": [2.29, 2.82]}, "own_bonds_Å": {"Al1–C2": 1.96, "C2–H3": 1.1, "C2–H4": 1.1, "C2–H5": 1.1}, "bader_charge_e": -0.83, "bader_charges_e": {"Al1": 0.7, "C2": -0.73, "H3": 0.02, "H4": 0.01, "H5": 0.01, "Cl6": -0.84}, "work_function_eV": {"clean": 4.3, "with_it": 4.41}, "d_band_centre_of_the_bonded_atoms_when_clean_eV": 1.23, "largest_move_of_a_slab_atom_Å": 0.1, "wavenumbers_cm-1": "55i 46 58 75 94 124 171 206 239 621 628 642 1166 1389 1393 2933 3011 3022", "structure_Å": "Al1 0.00 0.00 1.30; C2 -0.32 0.07 3.23; H3 -0.24 -0.93 3.68; H4 -1.32 0.47 3.45; H5 0.42 0.72 3.73; Cl6 2.47 -2.01 2.16; Ti(s) 0.17 -0.03 -1.28; Al(s) -1.22 -2.23 -0.03; Al(s) 1.56 2.14 -0.01; Al(s) 1.55 -2.21 0.07; Al(s) -1.23 2.20 -0.04; Al(s) 4.28 -2.18 0.00"}}, "notes": ["In optB88-vdW the top lies below the reactants or the products, so the barrier is only the rise to the higher of those."], "run_times": ["a search for a fragment's poses with the learned potential PET-MAD (90 atoms): 737 s on 16 vCPUs (Intel Xeon).", "a search for a step's saddles with the learned potential PET-MAD (90 atoms): 789 s on 16 vCPUs (Intel Xeon).", "rev-vdW-DF2 search for a saddle and its ends in our DFT code, with the learned potential PET-MAD choosing the steps (90 atoms): 882 s on 16 vCPUs (Intel Xeon).", "rev-vdW-DF2 relaxation of a slab in our DFT code (84 atoms): 22 s on 16 vCPUs (AMD EPYC).", "rev-vdW-DF2 single point on a slab in our DFT code, with a search for lower electronic states, 3 runs (84 to 90 atoms): 16 to 228 s each on 16 vCPUs (AMD EPYC).", "r²SCAN+rVV10 single point on a slab in our DFT code, with a search for lower electronic states, 2 runs (84 to 90 atoms): 87 to 464 s each on 16 vCPUs (AMD EPYC, Intel Xeon).", "optB88-vdW single point on a slab in our DFT code, with a search for lower electronic states, 2 runs (84 to 90 atoms): 23 to 118 s each on 16 vCPUs (AMD EPYC, Intel Xeon).", "RPBE single point on a slab in our DFT code, with a search for lower electronic states, 2 runs (84 to 90 atoms): 21 to 95 s each on 16 vCPUs (AMD EPYC, Intel Xeon).", "searches for saddles and their ends with a learned potential, and not DFT (90 atoms): 23 s on one shared H100.", "rev-vdW-DF2 force constants of an adsorbate by finite differences in our DFT code (90 atoms): 518 s on 16 vCPUs (Intel Xeon)."]}